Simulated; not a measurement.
{"property": "binding of a point defect to a dislocation", "host": "SiC", "host_structure": "zinc-blende", "dislocation": "Lomer edge dislocation", "burgers_vector": "1/2⟨110⟩, 3.08 Å long", "line": "⟨110⟩", "glide_plane": "{001}", "core": "Si core", "form": "5/7 ring (rings as seen along the line)", "defect": "B in place of Si", "series": ["Substitutes for Si, and its vacancy, at the Lomer edge dislocation (Si core) in 3C-SiC, by defect", "B in place of Si at the dislocations of 3C-SiC, by dislocation"], "definition": "The defect's energy in the perfect crystal less that at its best place found at the core, each over the same cell without it, so that a positive value means attraction. The defect is defined by the atoms added and removed, and may take any shape. The main value has the Fermi level at the middle of each method's own gap, and on each side the charge that HSE06 makes stable there, among those found. The cores' own bands keep their filling.", "cell": "A periodic cell of 560 atoms, 12.3 Å long along the line, has two straight dislocations of opposite sign. Each lies 15 Å from the nearest other, and the cell was strained to cancel its mean stress, except along the line. The two cores are chemically unlike. One dislocation takes the defect.", "method": "Plane-wave PAW DFT in our DFT code, at 0 K, with no vibrations or spin–orbit coupling. Every run has a cutoff of 330 eV (the middle of its fade, and below the program's default for many elements) and Gaussian smearing of 0.01 eV. r²SCAN relaxed the structures, at its own lattice. The values in HSE06 and a dielectric-dependent r²SCAN hybrid (15.3% exact exchange, which is 1/ε∞ in r²SCAN) are single points on those. Each supercell's energy follows our DFT code's search for lower electronic states, magnetic ones included. The reference is a perfect supercell of 576 atoms with the same length along the line. Forces are under 0.02 eV/Å, at the k-point (¼, ¼, ¼). Charged cells have Kumagai and Oba's correction, with r²SCAN's static permittivity (a mean of 9.8), and the two cells are aligned by the potential at the atoms farthest from the cores. A charge counts only where our own test finds its carriers bound to the defect, and not spread through the cell or along a core. A carrier that only a hybrid's own relaxation would trap is missed.", "search": "At the core the learned potential PET-MAD made 53 relaxations, from unlike sites and from random leaps. At each charge of the main search another learned potential relaxed 30 starts. DFT relaxed 16 structures: the lowest of those and some sites picked for their strain or bonding, and at other charges its own lowest and some with a bond opened. The perfect crystal was searched likewise, with 9 in DFT.", "known_errors": "This kind of calculation missed its small check against measurements. In Si, r²SCAN binds neutral O 44% and neutral B 90% more strongly than measured, and neutral Au 53% more weakly, though measurements average over sites. A weaker check of sites, mostly against images of nitride alloys, passed with 9 of 10: in eight cases in GaN, AlN and diamond (four from one experiment) r²SCAN puts the solute on the observed side of the core, as its size alone would, and in GaN it picks the dislocation that gathers more Al, but not the one that gathers more Mg. Binding energies in other hosts, and the charge levels, are unchecked. In 15 repeats, a cell with 1.8 times the atoms changed r²SCAN's binding by 0.025 eV (3%) on average, and by up to 0.08 eV (20%) for a charged dopant in GaAs. In 5, a longer line changed it by 0.016 eV (1%) on average. In 29 random cases, two searches from different seeds, one twice as wide and neither with exchanges of atoms, gave main values within 0.05 eV in 25. For a vacancy and an interstitial in SiC they differed by 0.6 and 0.7 eV (19 and 66%). In 6 cases the energy at some charge differed by over 0.1 eV, so the other charges and the levels are less sure. On 67 bindings in 14 semiconductors, r²SCAN in VASP differed by 0.024 eV (2%) on average, and at most by 0.18 eV (43%), for Cu in InP. That leaves out five in which VASP ended in another spin state, and those in which it gave no value. In 58 tests of r²SCAN, PBEsol and RPBE on small cells, these settings gave forces within 0.5% of those at 600 eV with the default cores.", "doubts": ["Some of these results are doubtful; see the notes after them."], "charge": {"at_the_core": 1, "in_the_perfect_crystal": -1}, "binding_energy_eV": {"r²SCAN": 1.03, "HSE06": 1.3, "dielectric-dependent r²SCAN hybrid": 1.2}, "by_charge": {"+3": {"r²SCAN at the core": "leaves holes in a band", "r²SCAN in the perfect crystal": "leaves holes in a band"}, "+1": {"r²SCAN at the core": "3 C at 1.56–1.61 Å, 0.0 μB", "r²SCAN in the perfect crystal": "4 C at 1.73–1.84 Å, 0.0 μB", "binding_eV": {"r²SCAN": 2.62, "HSE06": 3.32}}, "0": {"r²SCAN at the core": "3 C at 1.61–1.64 Å, 1.0 μB", "r²SCAN in the perfect crystal": "3 C at 1.66 Å, 1.0 μB", "binding_eV": {"r²SCAN": 1.82, "HSE06": 1.9}}, "−1": {"r²SCAN at the core": "4 C at 1.66–1.72 Å, 0.0 μB", "r²SCAN in the perfect crystal": "4 C at 1.77 Å, 0.0 μB", "binding_eV": {"r²SCAN": 1.08, "HSE06": 1.11}}}, "charge_levels": {"about": "Transitions between the charges that count, in eV above the perfect crystal's valence edge, so with no shallow, hydrogen-like ones. HSE06 has only the charges that r²SCAN makes stable in or near its gap, at the core or in the crystal. The core's are given only within the window in which the clean core stays neutral, as judged by the clean array's bands and by opening a bond to trap two carriers.", "r²SCAN": {"crystal's_gap": 1.72, "in_the_perfect_crystal": {"+1/0": 0.01, "0/−1": 0.13}, "window": [0.34, 1.66], "at_the_core": {"+1/0": 0.81, "0/−1": 0.86}, "binding_eV_with_the_Fermi_level_at_the_window's_ends": [2.07, 1.08]}, "HSE06": {"crystal's_gap": 2.23, "in_the_perfect_crystal": {"0/−1": 0.39}, "window": [0.34, 2.18], "at_the_core": {"+1/−1": 1.21}, "binding_eV_with_the_Fermi_level_at_the_window's_ends": [2.8, 1.11]}}, "by_place": {"about": "r²SCAN's binding at each unlike place that it relaxed, with the charge −1 there and in the perfect crystal. ", "columns": ["x from the core's middle (Å)", "y", "the clean site's volume (% over the crystal's)", "nearest atoms", "binding (eV)"], "rows": [[0.0, -4.3, -11.1, "4 C at 1.66–1.72 Å", 1.08], [-1.2, -2.2, 13.5, "3 C + 1 Si at 1.66–2.14 Å", 0.96], [-2.6, 0.0, 14.5, "3 C at 1.61–1.64 Å"], [-7.8, 4.9, 0.0, "4 C at 1.71–1.82 Å", 0.02, "between the dislocations"]]}, "structures_in_r²SCAN": {"about": "Of the main states. Atoms are given in Å from the guest, with z along the line, and at the core y normal to {001}. The crystal's nearest neighbours are 1.89 Å apart. A Löwdin charge depends on its basis, and suits only a comparison of the two places.", "clean_core": {"period_ang": 3.08, "in_6.16_ang_of_line": {"rings_of_3_4_5_or_7_atoms": {"5": 4, "7": 4}, "atoms_without_their_four_usual_neighbours": {"Si bonded to 3 C and 1 Si": 4}}, "shortest_and_longest_bonds_ang": {"Si–C": [1.8, 2.18], "Si–Si": [2.3, 2.3]}, "least_and_greatest_bond_angle_deg": [97, 129]}, "at_the_core": {"ang_from_the_core's_middle": 2.8, "side": "the extra half-plane's (compressed)", "clean_site's_Voronoi_volume_percent_over_the_crystal's": 13.5, "clean_site's_neighbours": {"C": 3, "Si": 1}, "electron's_potential_energy_at_the_clean_site_over_the_far_atoms'_eV": 0.55, "nearest_atoms": "3 C at 1.56–1.61 Å", "ang_off_its_site": 0.4, "host_atoms_that_moved_over_0.3_bonds": 0, "Lowdin_charge_e": 0.12, "moment_added_to_the_cell_muB": 0.0, "charge_correction_eV": 0.09, "atoms": ["B 0.00 0.00 0.00", "C -0.59 1.44 0.00", "C 0.11 -0.79 -1.40", "C 0.11 -0.79 1.40", "Si -2.49 0.45 0.00", "Si -1.40 -1.84 -1.52", "Si -1.40 -1.84 1.52", "Si 1.49 -1.98 -1.50", "Si 1.49 -1.98 1.50", "Si 2.91 0.04 0.00", "Si -0.39 2.57 -1.53", "Si -0.39 2.57 1.53", "Si 0.36 0.13 -3.04", "Si 0.36 0.13 3.04", "C -2.73 -0.60 -1.55", "C -2.73 -0.60 1.55", "C -1.48 -2.89 0.00", "C 1.53 -3.01 0.00"]}, "in_the_perfect_crystal": {"nearest_atoms": "4 C at 1.77 Å", "ang_off_its_site": 0.0, "host_atoms_that_moved_over_0.3_bonds": 0, "Lowdin_charge_e": 0.1, "moment_added_to_the_cell_muB": 0.0, "charge_correction_eV": 0.1, "atoms": ["B 0.00 0.00 0.00", "C -1.67 -0.59 0.00", "C 0.00 1.77 0.00", "C 0.83 -0.59 1.44", "C 0.83 -0.59 -1.44", "Si -0.87 2.47 -1.51", "Si -0.87 2.47 1.51", "Si -2.62 0.00 1.51", "Si -2.62 0.00 -1.51", "Si 1.74 2.47 0.00", "Si -1.75 -2.47 0.00", "Si 0.88 -2.47 1.52", "Si 2.62 0.00 -1.52", "Si 2.62 0.00 1.52", "Si 0.88 -2.47 -1.52", "Si 0.01 0.00 3.03", "Si 0.01 0.00 -3.03"]}}, "notes_on_the_results": {"doubts": ["So whatever happens over about 5 Å from a core may owe more to the cell than to a lone dislocation."]}, "run_times": ["r²SCAN relaxation of the host alone in the dipole's cell, with a search for lower electronic states, in our DFT code (560 atoms): 261 s on 16 vCPUs (AMD EPYC).", "a search of a defect's sites and shapes, with the learned potential PET-MAD, 2 runs (560 to 576 atoms): 247 to 280 s each on 16 vCPUs (AMD EPYC).", "r²SCAN relaxation of the defect in the dipole's cell, with a search for lower electronic states, in our DFT code, 16 runs (560 atoms): 18 to 58 s each on one H100.", "relaxations with a learned potential, and not DFT, 8 runs (560 to 576 atoms): 5 to 13 s each on one shared H100.", "HSE06 single point of the defect in the dipole's cell, with a search for lower electronic states, in our DFT code, 3 runs (560 atoms): 28 to 29 s each on one H100.", "HSE06 single point of the host alone in the dipole's cell, with a search for lower electronic states, in our DFT code (560 atoms): 32 s on one H100.", "r²SCAN relaxation of carriers that the clean core traps, in the dipole's cell, with a search for lower electronic states, in our DFT code, 2 runs (560 atoms): 277 to 365 s each on 16 vCPUs (AMD EPYC).", "dielectric-dependent r²SCAN hybrid single point of the defect in the dipole's cell, with a search for lower electronic states, in our DFT code (560 atoms): 38 s on one H100.", "dielectric-dependent r²SCAN hybrid single point of the host alone in the dipole's cell, with a search for lower electronic states, in our DFT code (560 atoms): 39 s on one H200.", "r²SCAN relaxation of the host alone in the perfect supercell, with a search for lower electronic states, in our DFT code (576 atoms): 245 s on 16 vCPUs (AMD EPYC).", "r²SCAN relaxation of the defect in the perfect supercell, with a search for lower electronic states, in our DFT code, 9 runs (576 atoms): 19 to 35 s each on one H100.", "HSE06 single point of the defect in the perfect supercell, with a search for lower electronic states, in our DFT code, 3 runs (576 atoms): 31 to 69 s each on one H100.", "HSE06 single point of the host alone in the perfect supercell, with a search for lower electronic states, in our DFT code (576 atoms): 29 s on one H200.", "dielectric-dependent r²SCAN hybrid single point of the defect in the perfect supercell, with a search for lower electronic states, in our DFT code (576 atoms): 39 s on one H100.", "dielectric-dependent r²SCAN hybrid single point of the host alone in the perfect supercell, with a search for lower electronic states, in our DFT code (576 atoms): 36 s on one H200."]}